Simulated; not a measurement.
{"formula": "ErBiO4", "space_group": "C2/c", "property": "effective masses", "method": {"name": "r²SCAN without spin–orbit coupling or phonons, as the bare bands' conductivity masses, averaged over each edge's carriers at 300 K", "program": "Our DFT code and BoltzTraP2 26.3.1"}, "notes": ["A carrier's mass is the harmonic mean over directions.", "The distance to the next band is the least at one k-point, among the states within 0.1 eV of the edge.", "Spin–orbit coupling on its heavy atoms can change the masses markedly.", "Real 4f levels, which are left out, can lie within the gap, and then take the place of a band edge.", "Coordinates of k are in the reciprocal axes of the conventional cell.", "The remaining notes are on the crystal's structure and ground state.", "Er is calculated as trivalent, with its 4f electrons held in the core, so their moment and levels are left out. Its PAW file is pslibrary's, regenerated with an added f projector that was set by agreement with VASP.", "The gap in r²SCAN is typically 20 to 30% too narrow, by our tests.", "The ground state's values with spin–orbit coupling are our DFT code's without it, plus the changes that VASP finds in r²SCAN, since our DFT code can't add it with our PAW files that hold 4f electrons in the core."], "caution": "Some of these results are doubtful; see the notes after them.", "structure": {"cell": {"a": 7.185, "b": 11.024, "c": 5.214, "beta": 131.55}, "sites": [["Er", "4e", 0, 0.1343, 0.25], ["Bi", "4e", 0, 0.6055, 0.25], ["O", "8f", 0.179, 0.2812, 0.6699], ["O", "8f", 0.2497, 0.0277, 0.7641]], "relaxed_in": "r²SCAN", "starting_structure": "a calculated one from the Open Quantum Materials Database"}, "values": {"electron_mass_mₑ": 0.35, "electron_masses_by_direction_mₑ": {"along c": 0.29, "along b": 0.38, "normal to the bc plane": 0.39}, "electron_density_of_states_mass_mₑ": 0.34, "effective_density_of_conduction_states_at_300_K_per_cm3": 4.9e+18, "conduction_bottom_at": "Γ", "distance_to_the_next_conduction_band_eV": 1.41, "hole_mass_mₑ": 3.5, "hole_masses_by_direction_mₑ": {"at 14° from the normal to the ab plane": 2.6, "at 14° from a": 3.4, "along b": 5.1}, "hole_density_of_states_mass_mₑ": 3.4, "effective_density_of_valence_states_at_300_K_per_cm3": 1.6e+20, "valence_top_at": "zone-boundary point k = (0, 1, 0)", "distance_to_the_next_valence_band_eV": 0.17}, "ground_state": {"method": "r²SCAN", "program": "our DFT code", "energy_above_hull_meV_per_atom": 0, "magnetic_order_without_4f_moments": "none"}, "notes_on_the_results": {"notes": ["The gap of these bands, 1.15 eV, is well under HSE06's with spin–orbit coupling, 2.18, so a light band's mass is probably too light.", "The remaining notes are on the crystal's structure and ground state.", "Learned potentials relaxed some other structures of this formula and put them higher, and DFT didn't calculate them, so one may still be lower."], "on_the_method": {"known_error": "We have no test on bands as narrow as its holes', whose masses depend strongly on the functional, and whose real carriers often hop as small polarons."}}, "run_times": {"this_property": ["Our DFT code, r²SCAN single point with band energies, 5 runs (12 atoms, 60 k-points): from 5 s (bands at 293 k-points) to 14 s (bands at 320 k-points) on 16 vCPUs (Intel Xeon), summing to 49 s.", "BoltzTraP2, band interpolation and Boltzmann transport (12 atoms, 5 bands, 499 irreducible k-points): 6 s on 4 vCPUs (AMD EPYC).", "Together these used 13 vCPU-minutes."]}}